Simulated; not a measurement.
{"formula": "CaMg3O4", "space_group": "Cmmm", "property": "electronic permittivity and Born charges", "method": {"name": "HSE06 perturbation theory, with the ions held, on the structure from r²SCAN", "program": "dft", "known_error": "In our tests of HSE06 on 19 crystals without moments, the electronic permittivity was typically 2% from the measured one, and at worst 35% too low."}, "notes": ["The indices and the reflectance, at normal incidence, hold well below the gap and above the vibrations, and the polarisability is by Clausius and Mossotti's relation. A single permittivity is a mean over directions, and the single index and the reflectance follow from the mean electronic permittivity. The principal indices are listed lowest first, and the birefringence is their spread.", "Tensors have x along a and y in the plane of a and b, and a Born tensor is that of the atom at its site's listed position, with a row for each direction of the field. An element's sites are numbered in the structure's order.", "The structure's stability wasn't tested in HSE06.", "The remaining notes are on the crystal's structure and ground state.", "The gap in r²SCAN is typically 20 to 30% too narrow, by our tests."], "structure": {"cell": {"a": 6.194, "b": 8.747, "c": 3.089}, "sites": [["Ca", "2a", 0, 0, 0], ["Mg", "2b", 0.5, 0, 0], ["Mg", "4f", 0.25, 0.25, 0.5], ["O", "4h", 0.268, 0, 0.5], ["O", "4i", 0, 0.2588, 0]], "relaxed_in": "r²SCAN", "starting_structure": "a calculated one from the Alexandria database"}, "values": {"electronic_permittivity": 3.16, "refractive_index": 1.78, "principal_refractive_indices": [1.778, 1.779, 1.779], "birefringence": 0.001, "reflectance_below_the_gap": 0.079, "electronic_polarisability_Å3_per_formula_unit": 8.37, "electronic_permittivity_tensor": [[3.17, 0, 0], [0, 3.16, 0], [0, 0, 3.17]], "born_charges_e": [{"site": "Ca", "mean": 2.25, "tensor": [[2.25, 0, 0], [0, 2.22, 0], [0, 0, 2.29]]}, {"site": "Mg1", "mean": 2.06, "tensor": [[2.11, 0, 0], [0, 2.04, 0], [0, 0, 2.02]]}, {"site": "Mg2", "mean": 2.06, "tensor": [[2.05, 0.06, 0], [0.06, 2.08, 0], [0, 0, 2.05]]}, {"site": "O1", "mean": -2.12, "tensor": [[-2.17, 0, 0], [0, -2.04, 0], [0, 0, -2.15]]}, {"site": "O2", "mean": -2.1, "tensor": [[-2.06, 0, 0], [0, -2.18, 0], [0, 0, -2.05]]}]}, "ground_state": {"method": "r²SCAN", "program": "dft", "energy_above_hull_meV_per_atom": 97, "magnetic_order": "none"}, "run_times": {"this_property": ["HSE06 single point (8 atoms, 32 k-points): 4 s on 16 vCPUs (AMD EPYC).", "HSE06 DFPT permittivity and Born charges with their ground state (8 atoms, 32 k-points, further k-points of its own for the field's response): 19 s on 16 vCPUs (AMD EPYC).", "Together these used 6.1 vCPU-minutes."]}}